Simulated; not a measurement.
{"formula": "La2ZnSi", "space_group": "Fm-3m", "property": "relaxed structure and formation energy", "method": {"name": "r²SCAN", "program": "dft", "known_error": "On alloys and other crystals with few anions or none in our tests, it missed measured formation enthalpies by 0.05 eV per atom and volumes by 1.5% on average. Its competing phases and elements may have used any of our builds. Put on one zero, their energies agreed within 0.13 meV per atom in nine of ten, but about one magnetic run in fifty ended in another state."}, "notes": ["A learned potential took the relaxation's first steps, and DFT finished it. No distortion of lower symmetry was looked for, except any that an order of spins or orbitals brings, so the crystal may be unstable against one.", "The hull is built from a list of measured and predicted phases of these elements, in the same method. Most of those were relaxed by a learned potential and then loosely by DFT, which in a few left the potential's cell as it was.", "The states at the Fermi level are averaged over about 0.1 eV.", "The formation energy is relative to double hcp La, hcp Zn and diamond Si."], "caution": "Some of these results are doubtful; see the notes after them.", "structure": {"cell": {"a": 7.446}, "sites": [["La", "8c", 0.25, 0.25, 0.25], ["Zn", "4a", 0, 0, 0], ["Si", "4b", 0.5, 0.5, 0.5]], "relaxed_in": "r²SCAN", "before_relaxation": {"source": "a calculated one from the Alexandria database", "space_group": "Fm-3m", "cell": {"a": 7.439}, "sites": [["La", "8c", 0.25, 0.25, 0.25], ["Zn", "4a", 0, 0, 0], ["Si", "4b", 0.5, 0.5, 0.5]]}}, "values": {"formation_energy_eV_per_atom": -0.487, "energy_above_hull_meV_per_atom": 112, "cohesive_energy_eV_per_atom": 3.99, "band_gap_eV": 0.0, "states_at_fermi_level_per_eV_per_atom": 0.56, "unenhanced_sommerfeld_coefficient_mJ_per_K2_per_mol_of_atoms": 1.32, "density_g_per_cm3": 5.97, "volume_Å3_per_atom": 25.8, "magnetic_order": "none", "dimensions_of_bonding": 3, "is_polar": false, "nearest_neighbours_Å": {"La–Si": 3.22, "La–Zn": 3.22}, "neighbours": {"La": "4 Zn at 3.22 Å, 4 Si at 3.22 Å and 6 La at 3.72 Å", "Zn": "8 La at 3.22 Å [cube]", "Si": "8 La at 3.22 Å [cube]"}, "shortest_distances_of_other_pairs_Å": {"Zn–Si": 3.72}, "lowest_mixture_of_other_formulas": [{"formula": "La4Si3", "space_group": "I-43d", "share_of_atoms": 0.583, "formation_energy_eV_per_atom": -0.762, "structure_is_by_analogy": true}, {"formula": "LaZn2", "space_group": "Imma", "share_of_atoms": 0.25, "formation_energy_eV_per_atom": -0.4, "structure_is_from": "the Materials Project"}, {"formula": "LaZn", "space_group": "Pm-3m", "share_of_atoms": 0.167, "formation_energy_eV_per_atom": -0.329, "structure_is_from": "the Materials Project"}], "energy_above_that_mixture_meV_per_atom": 112}, "notes_on_the_results": {"notes": ["Another structure of this formula, one from Alexandria in space group P2_1/m, lies 98 meV per atom below the crystal. That structure has a formation energy of −0.585 eV per atom and 26.8 Å³ per atom, and is listed with 8 atoms in its primitive cell. On its own mesh of k-points, that structure's gap is zero in r²SCAN.", "The relaxed crystal is itself among the listed phases, one built by analogy with a form of Pm₂ZnSi.", "No lower state came from starting with parallel spins."]}, "run_times": {"relaxation_and_ground_state": ["The learned potential PET-MAD, first guess at the structure, which DFT may not use (4 atoms): 12 s on 4 vCPUs (Intel Xeon).", "r²SCAN single point, 4 runs (4 atoms): from 5 s (7×7×7 k-mesh, light settings) to 9 s (7×7×7 k-mesh, spin-polarised, light settings) on 4 vCPUs (Intel Xeon), summing to 27 s.", "r²SCAN relaxation, 2 runs (4 atoms, 2 steps): 6 s (7×7×7 k-mesh) and 12 s (13×13×13 k-mesh) on 4 vCPUs (Intel Xeon).", "r²SCAN single point with band energies (4 atoms, 432 k-points, bands at 83 k-points): 9 s on 4 vCPUs (Intel Xeon).", "Together these used 4.4 vCPU-minutes."]}}